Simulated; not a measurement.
{"formula": "K2LiAlP2", "space_group": "Ibam", "property": "point defect", "of": {"defect": "interstitial P"}, "method": {"name": "r²SCAN supercell at one k-point, searched from several starting structures in PBEsol, corrected for its size, and set against HSE06's band edges", "program": "VASP 6.6.1, with our DFT code for the band edges and the permittivity, and pydefect 0.10.1 for the correction", "known_error": "This sort of defect wasn't checked systematically, but donors' levels deeper than 0.1 eV were 0.4 eV from measured ones on average, and anion vacancies' 0.6 eV, and localised holes were up to 0.8 eV too deep; formation energies were 0.5 eV off for Schottky and Frenkel pairs, nearly all in halides, and a like calculation of neutral oxygen vacancies was 0.8 eV off."}, "notes": ["Charges from +3 to −3 were calculated, in a supercell of 60 atoms whose images lie 12.1 Å apart. There, at one mean-value k-point, away from Γ, VASP relaxed 25 defect structures with PBEsol, and then, with r²SCAN, the best at each charge that the defect held. A relaxation stops, often at its first step in the second functional, once it is predicted to gain under 4 meV more in the first or 8 meV in the second, and that gain is counted. One that runs out of steps may have up to 50 meV left. The size correction (after Kumagai and Oba) uses a static permittivity of 8.3 to 11.1 by axis.", "The remaining notes are on the crystal's structure and ground state.", "The gap in r²SCAN is typically 20 to 30% too narrow, by our tests."], "caution": "Some of these results are doubtful; see the notes after them.", "values": {"host_band_gap_eV": 2.64, "stable_charges": [2, 1, 0, -1], "transition_levels": [{"charges": "+2/+1", "above_valence_band_eV": 0.03, "below_conduction_band_eV": 2.61}, {"charges": "+1/0", "above_valence_band_eV": null, "below_conduction_band_eV": null}, {"charges": "0/-1", "above_valence_band_eV": 1.34, "below_conduction_band_eV": 1.3, "kind": "hole localised at the defect"}], "formation_energy_with_fermi_level_at_valence_band_top_eV": {"+2": 1.1, "+1": 1.14, "0": 1.97, "-1": 3.31}, "formation_energy_with_fermi_level_in_mid_gap_eV": 1.97, "growth_for_these_energies": {"favours_the_defect": "most", "chemical_potentials_from_elements_at_0_K_eV": {"P": -0.34}, "in_equilibrium_with": ["solid AlP from the Materials Project", "solid K₂P₃ from the Materials Project", "solid Li₃AlP₂ from our own calculations"]}, "opposite_growth": {"chemical_potentials_from_elements_at_0_K_eV": {"P": -2.19}, "in_equilibrium_with": ["elemental K", "solid LiAl from the Materials Project"], "adds_to_formation_energy_eV": 1.84}, "unpaired_electrons": {"+2": 1, "+1": 0, "0": 1, "-1": 0}}, "structure": {"cell": {"a": 6.145, "b": 14.741, "c": 6.092}, "sites": [["K", "8j", 0.2265, 0.1741, 0], ["Li", "4a", 0, 0, 0.25], ["Al", "4b", 0.5, 0, 0.25], ["P", "8j", 0.2207, 0.4114, 0]], "relaxed_in": "r²SCAN", "starting_structure": "a calculated one from the Materials Project"}, "ground_state": {"method": "r²SCAN", "program": "our DFT code", "energy_above_hull_meV_per_atom": 0, "magnetic_order": "none"}, "notes_on_the_results": {"notes": ["Aligned by the mean electrostatic potential, HSE06's valence-band top lies 0.31 eV below r²SCAN's, and its conduction-band bottom 0.05 eV above r²SCAN's, whose gap is 2.28 eV with the supercell's settings. Unless it is said below, a deep level stays put while those edges move, so its depth changes by that edge's shift.", "The level (+1/0) isn't settled, since if the localised hole comes out too deep, it comes out too near the valence band. The crossing (+1/−1) doesn't depend on that, and lies 1.09 eV above the valence-band top. At the level (0/−1) the hole is localised on and around one P (one with 1 P neighbour). Its energy is taken from the orbital that it empties, in the distorted cell with that orbital filled, since r²SCAN would spread it out, and moves with the valence-band top from r²SCAN to HSE06. In our tests holes that spread this far over their neighbours came out 0.2 to 0.3 eV too deep in a cell of the usual size.", "At a charge of −1, it has 1 P at 2.10 Å, and one P atom has moved 0.8 Å away from it. At a charge of +1, it has 2 P at 2.27 Å and 1 Al at 2.69 Å, and 2 K atoms have moved 0.7 Å away from it. At a charge of +2, with one unpaired electron and 36% of the atoms' spin on one P, it has 2 P at 2.19 Å, and 2 K atoms have moved 0.7 to 0.8 Å away from it. At a charge of 0 the defect has the localised hole. 31% of its orbital is on one P, with 22% on another P and 18% in all on two K nearby. The first P's bond to P, of 2.10 Å, shortens by 0.04 Å.", "From its element at 0 K, whatever else that would form, it costs 0.35 eV less.", "The following capture's numbers are only for information, and aren't settled, since the carrier is loosely trapped, and in GaN such a one's emission came out 0.8 eV too low. At a charge of 0 the defect can capture an electron from the conduction-band bottom, which frees 1.30 eV. The atoms then move, by 2.0 amu^½ Å in mass-weighted distance, and give 0.36 eV to phonons, so the emission peaks at 0.94 eV. Of that relaxation, 0.15 eV is the correction for the cell's size, mostly for the ions' polarisation beyond it. The motion and its forces are only those within the cell. By the forces that set off that motion, the phonons' mean energy is 46 meV, and so the Huang–Rhys factor is 7.8. That makes the band 0.30 eV wide at half its height in the cold, and 0.36 eV at 300 K. The two states' parabolas cross 0.62 eV up, which is the classical barrier to capture without light. Any error in HSE06's gap passes into these energies.", "That near the valence-band top, and at so high a charge, (+2/+1) may not lie in the gap at all, given the error of the correction for the cell's size.", "These numbers aren't settled, and are only for information. Counted from the valence-band top, the runs put the level (+1/0) at 0.84 eV.", "With the Fermi level at the valence-band top, the formation energy is 2.18 eV at a charge of +3 and 9.86 eV at −3. By these runs those charges are never stable, and in a larger cell the defect may not keep them.", "The level (+2/+1) lies inside r²SCAN's own valence band, and would leave the gap if it moved with that edge to HSE06's. The charge 0 is stable by only 0.25 eV, which is within this method's error, so it may not be stable at all. Each charge's spin was chosen at a k-point that splits degenerate levels, and in PBEsol unless another came close there, so a higher one may be the true one. Only its likeliest places were calculated, so a lower one may have been missed. Only the nearest neighbours are listed, so longer bonds may be left out. HSE06 often makes so wide a gap too narrow, by a few tenths of an eV or, in the widest, by over 2 eV, so levels may lie further from one edge or both than is given, and one just inside the true gap may be missed. The edges' error also passes into the formation energies of charged states, and of those with a shallow or localised carrier."]}, "run_times": {"this_property": ["Our DFT code, r²SCAN single point (12 atoms, 32 k-points): 4 s on 4 vCPUs (AMD EPYC).", "Our DFT code, HSE06 single point with band energies (12 atoms, 32 k-points, bands at 8 k-points): 2.7 min on 16 vCPUs (Intel Xeon).", "Our DFT code, r²SCAN single point with band energies (12 atoms, 64 k-points, bands at 4 k-points): 10 s on 4 vCPUs (Intel Xeon).", "Our DFT code, r²SCAN DFPT Γ-point phonons, permittivity and Born charges with their ground state (12 atoms, 64 k-points, further k-points of its own for the field's response): 33 s on 4 vCPUs (AMD EPYC).", "pydefect, finite-size charge corrections, 33 runs: 2 to 3 s each on 4 vCPUs, summing to 86 s.", "Its runs, timed or not, include those on the perfect crystal, and any on an element, but not those behind its hull of competing phases."]}}